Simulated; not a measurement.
{"formula": "Ba2Pt3CuSn4", "space_group": "P-4m2", "property": "plasma frequency and Fermi velocity", "method": {"name": "r²SCAN", "program": "The DFT code and BoltzTraP2 26.3.1", "known_error": "In our tests on 28 metals, its plasma frequencies missed the measured ones by 13% in the median and were mostly too high, most of all in the magnets Fe and FeSn, at 1.7 and 2.6 times the measured."}, "notes": ["BoltzTraP2 interpolated the bands from 228 irreducible k-points. The sums over the Fermi surface are at 300 K, without spin–orbit coupling. The plasma frequency is Drude's, unscreened. All electrons are taken to have one mean free path λ, which isn't calculated. Correlations that make electrons heavier are left out."], "structure": {"cell": {"a": 4.763, "c": 10.625}, "sites": [["Ba", "2g", 0, 0.5, 0.2445], ["Pt", "1a", 0, 0, 0], ["Pt", "2g", 0, 0.5, 0.6245], ["Cu", "1b", 0.5, 0.5, 0], ["Sn", "1c", 0.5, 0.5, 0.5], ["Sn", "1d", 0, 0, 0.5], ["Sn", "2g", 0, 0.5, 0.8808]], "relaxed_in": "r²SCAN", "starting_structure": "a calculated one from the Alexandria database"}, "values": {"plasma_frequency_eV": 4.17, "rms_fermi_velocity_1e5_m_per_s": 5.79, "resistivity_times_mean_free_path_1e-16_ohm_m2": 17.5, "lowest_plasma_frequency_eV": 3.32, "highest_plasma_frequency_eV": 4.54, "resistivity_times_mean_free_path_along_best_axis_1e-16_ohm_m2": 14.2, "resistivity_times_mean_free_path_along_worst_axis_1e-16_ohm_m2": 32.8}, "ground_state": {"method": "r²SCAN", "program": "dft", "energy_above_hull_meV_per_atom": 19, "magnetic_order": "none"}, "notes_on_the_results": {"notes": ["The plasma frequency is 4.54 eV in the ab plane and 3.32 along c, with a root mean square of 4.17. On their own k-mesh, these sums have 0.48 states per eV and atom at the Fermi level.", "The resistivity times λ is 14.2 × 10⁻¹⁶ Ω m² in the ab plane and 32.8 along c, with a harmonic mean of 17.5."]}, "run_times": {"this_property": ["r²SCAN single point with band energies (10 atoms, 192 k-points, bands at 40 k-points): 31 s on 4 vCPUs (AMD EPYC).", "r²SCAN single point with band energies, 4 runs (10 atoms, 192 k-points): from 18 s (bands at 228 k-points) to 46 s (bands at 320 k-points) on 16 vCPUs (AMD EPYC), summing to 2.0 min.", "BoltzTraP2, band interpolation and Boltzmann transport, 3 runs (10 atoms): from 5 s (7 bands, 228 irreducible k-points) to 6 s (6 bands, 105 irreducible k-points) on 4 vCPUs (Intel Xeon), summing to 17 s.", "Together these used 35 vCPU-minutes."]}}